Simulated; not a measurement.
{"formula": "Bi2GeSe4", "space_group": "R-3m", "property": "spin–orbit splittings at the band edges", "method": {"name": "r²SCAN with spin–orbit coupling", "program": "dft", "known_error": "In our tests on 11 semiconductors with no atom heavier than tellurium, r²SCAN's split-off energies were typically 5% under the measured ones (in Carrier and Wei, arXiv:cond-mat/0403409), while its gaps are usually too narrow, and its spin splittings have had only one test against measurement (Sakano et al., arXiv:1205.3005)."}, "notes": ["The bands, and so the gap, were made self-consistent with spin–orbit coupling, with no atom moved.", "The crystal has an inversion, which with time reversal keeps every level twofold, so no band's spins are split.", "Coordinates of k are in the reciprocal axes of the conventional cell.", "The remaining notes are on the crystal's structure and ground state.", "The ground state's two gaps alone don't show whether spin–orbit coupling has inverted the bands.", "Without spin–orbit coupling, the gap in r²SCAN+rVV10 of a compound of Pb, Bi or Po can be far wider than the real one, as it is in PbTe and Bi₂Te₃.", "With spin–orbit coupling a gap in r²SCAN+rVV10 is usually too narrow, unless the bands are inverted, so it needn't be nearer the real one than the gap without."], "caution": "Some of these results are doubtful; see the notes after them.", "values": {"r²SCAN_gap_without_the_coupling_eV": 0.69, "r²SCAN_gap_with_the_coupling_eV": 0.21, "valence_top_at": "zone-boundary point k = (0, 0, 1.5)", "conduction_bottom_at": "zone-boundary point k = (0, 0, 1.5)", "valence_spin_splitting_meV": 0, "valence_spin_splitting_coefficient_α_eV_Å": 0, "conduction_spin_splitting_meV": 0, "conduction_spin_splitting_coefficient_α_eV_Å": 0}, "structure": {"cell": {"a": 4.092, "c": 39.117}, "sites": [["Bi", "6c", 0, 0, 0.4237], ["Ge", "3a", 0, 0, 0], ["Se", "6c", 0, 0, 0.1307], ["Se", "6c", 0, 0, 0.2935]], "relaxed_in": "r²SCAN+rVV10", "starting_structure": "a calculated one from the Alexandria database"}, "ground_state": {"method": "r²SCAN+rVV10", "program": "dft", "energy_above_hull_meV_per_atom": 27, "magnetic_order": "none"}, "notes_on_the_results": {"notes": ["In so narrow a gap the coupling may have inverted the bands, which this calculation doesn't check.", "Without the coupling, neither edge is a threefold level that lies clear of the other bands, so no split-off energy is given."]}, "run_times": {"this_property": ["r²SCAN single point, 2 runs (7 atoms): 4 s (64 k-points) and 9 s (256 k-points) on 4 vCPUs (AMD EPYC).", "r²SCAN single point with band energies, 2 runs (7 atoms, 64 k-points): 3 s (bands at 3 k-points) and 11 s (bands at 49 k-points) on 4 vCPUs (AMD EPYC).", "r²SCAN+SOC single point with band energies (7 atoms, 64 k-points, with a search for the band edges): 62 s on 16 vCPUs (Intel Xeon).", "Together these used 18 vCPU-minutes."]}}